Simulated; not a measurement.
{"formula": "Sc2SeS2", "space_group": "Immm", "property": "point defect", "of": {"defect": "Fe on Sc's site"}, "method": {"name": "r²SCAN supercell at one k-point, searched from several starting structures in PBEsol, corrected for its size, and set against HSE06's band edges", "program": "VASP 6.6.1, with our DFT code for the band edges and the permittivity, and pydefect 0.10.1 for the correction", "known_error": "Twenty-nine levels of Ti to Cu, nearly all in tetrahedral semiconductors, were 0.2 eV from measured ones on average, but both in gaps of over 3.5 eV were 0.8 too high; formation energies were 0.5 eV off for Schottky and Frenkel pairs, nearly all in halides, and a like calculation of neutral oxygen vacancies was 0.8 eV off."}, "notes": ["Charges from +3 to −3 were calculated, in a supercell of 50 atoms whose images lie 10.9 Å apart. There, at one mean-value k-point, away from Γ, VASP relaxed 38 defect structures with PBEsol, and then, with r²SCAN, the best at each charge that the defect held. A relaxation stops, often at its first step in the second functional, once it is predicted to gain under 4 meV more in the first or 8 meV in the second, and that gain is counted. One that runs out of steps may have up to 50 meV left. The size correction (after Kumagai and Oba) uses a static permittivity of 15 to 22 by axis.", "Where Fe has a partly filled d or f shell, its levels are less sure, since r²SCAN misplaces such a shell.", "The remaining notes are on the crystal's structure and ground state.", "The gap in r²SCAN is typically 20 to 30% too narrow, by our tests."], "caution": "Some of these results are doubtful; see the notes after them.", "values": {"host_band_gap_eV": 2.13, "stable_charges": [1, 0, -1], "transition_levels": [{"charges": "+1/0", "above_valence_band_eV": 0.12, "below_conduction_band_eV": 2.0}, {"charges": "0/-1", "above_valence_band_eV": 1.14, "below_conduction_band_eV": 0.99}], "formation_energy_with_fermi_level_at_valence_band_top_eV": {"+2": 1.14, "+1": 0.86, "0": 0.98, "-1": 2.12, "-2": 4.36}, "formation_energy_with_fermi_level_in_mid_gap_eV": 0.98, "growth_for_these_energies": {"favours_the_defect": "most", "chemical_potentials_from_elements_at_0_K_eV": {"Fe": -0.96, "Sc": -4.92}, "in_equilibrium_with": ["the phases into which the crystal would decompose, in its place", "elemental Se", "solid Sc₂Se₃ from the Materials Project", "solid Fe₄Se₅ from our own calculations"]}, "unpaired_electrons": {"+1": 4, "0": 5, "-1": 4}, "capture_of_a_carrier": {"charge_before": -1, "captures": "hole", "zero_phonon_line_eV": 1.14, "relaxation_energy_eV": 0.32, "mean_phonon_energy_meV": 32, "huang_rhys_factor": 10.0, "classical_barrier_to_nonradiative_capture_eV": 0.51, "emission_peak_if_radiative_eV": 0.82, "emission_width_at_300_K_eV": 0.32}}, "structure": {"cell": {"a": 3.765, "b": 5.112, "c": 11.86}, "sites": [["Sc", "4i", 0, 0, 0.1631], ["Se", "2b", 0, 0.5, 0.5], ["S", "4j", 0.5, 0, 0.3098]], "relaxed_in": "r²SCAN", "starting_structure": "a calculated one, made by putting other elements into a structure from the Materials Project or the Crystallography Open Database and relaxing it with the learned potential PET-OMat"}, "ground_state": {"method": "r²SCAN", "program": "our DFT code", "energy_above_hull_meV_per_atom": 13, "magnetic_order": "none"}, "notes_on_the_results": {"notes": ["Aligned by the mean electrostatic potential, HSE06's valence-band top lies 0.27 eV below r²SCAN's, and its conduction-band bottom 0.28 eV above r²SCAN's, whose gap is 1.59 eV with the supercell's settings. Unless it is said below, a deep level stays put while those edges move, so its depth changes by that edge's shift.", "At a charge of −1, with four unpaired electrons and 91% of the atoms' spin on one Fe, it has 4 S at 2.44 to 2.56 Å and 2 Se at 2.74 to 2.91 Å, where Sc had 4 S at 2.57 Å and 2 Se at 2.70 Å. At a charge of 0, with five unpaired electrons and 84% of the atoms' spin on one Fe, it has 4 S at 2.46 to 2.55 Å and 2 Se at 2.60 Å, where Sc had 4 S at 2.57 Å and 2 Se at 2.70 Å. At a charge of +1, with four unpaired electrons and 88% of the atoms' spin on one Fe, it has 4 S at 2.38 to 2.59 Å and 2 Se at 2.47 Å, where Sc had 4 S at 2.57 Å and 2 Se at 2.70 Å.", "These energies put the crystal 13 meV per atom above its competing phases of other formulas, which is within the functional's error, so it is taken as level with them, which narrows the chemical potentials' range or fixes them.", "At a charge of −1 the defect can capture a hole from the valence-band top, which frees 1.14 eV. The atoms then move, by 2.5 amu^½ Å in mass-weighted distance, and give 0.32 eV to phonons, so the emission peaks at 0.82 eV. Of that relaxation, 0.14 eV is the correction for the cell's size, mostly for the ions' polarisation beyond it. The motion and its forces are only those within the cell. By the forces that set off that motion, the phonons' mean energy is 32 meV, and so the Huang–Rhys factor is 10. That makes the band 0.24 eV wide at half its height in the cold, and 0.32 eV at 300 K. The two states' parabolas cross 0.51 eV up, which is the classical barrier to capture without light. Any error in HSE06's gap passes into these energies. Stiff modes rule the phonons' mean energy, so the Huang–Rhys factor is a lower bound. This isn't the light of a transition within Fe's own d or f shells, which wasn't calculated. In our tests in GaN, this method's emission peaks were 0.15 to 0.9 eV too low.", "With the Fermi level at the valence-band top, the formation energy is 2.74 eV at a charge of +3. By these runs that charge is never stable, and in a larger cell the defect may not keep it.", "At a charge of +2, where it isn't stable, the last carriers may be the band's own, which only so small a cell holds near the defect. The level (+1/0) lies inside r²SCAN's own valence band, and would leave the gap if it moved with that edge to HSE06's. Only the nearest neighbours are listed, so longer bonds may be left out."]}, "run_times": {"this_property": ["Our DFT code, r²SCAN single point (5 atoms, 72 k-points): 5 s on 4 vCPUs (AMD EPYC).", "Our DFT code, HSE06 single point with band energies (5 atoms, 72 k-points, bands at 3 k-points): 80 s on 16 vCPUs (AMD EPYC).", "Our DFT code, r²SCAN single point with band energies (5 atoms, 243 k-points, bands at 4 k-points): 9 s on 4 vCPUs (AMD EPYC).", "Our DFT code, r²SCAN DFPT Γ-point phonons, permittivity and Born charges with their ground state (5 atoms, 144 k-points, further k-points of its own for the field's response): 17 s on 16 vCPUs (AMD EPYC).", "pydefect, finite-size charge corrections, 42 runs: 2 to 4 s each on 4 vCPUs, summing to 1.9 min.", "Its runs, timed or not, include those on the perfect crystal, and any on an element, but not those behind its hull of competing phases."]}}